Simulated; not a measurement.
{"film": "amorphous InGaZnO₄ of low density (4.75 g/cm³)", "defect": "two H in an oxygen vacancy", "method": "Plane-wave PAW DFT in VASP 6.6.1, with the potentials In_d, Ga_d_GW, Zn, O and H, at 450 eV, in a periodic amorphous cell of about 72 metal atoms, made self-consistent at the one k-point (¼, ¼, ¼). Each run begins with a rough one in PBEsol, which in a charged cell gives a BRMIX warning, as it starts from neutral atoms. Every run is a single point at a structure that r²SCAN relaxed in our DFT code, in a cell that a learned potential had quenched. A defect's structure is a minimum from a search about one site. It needn't be the lowest there, nor its charge the stable one. The cell has one defect for about 100 O, and a uniform background cancels any charge. Its O are matched to the perfect film's by the least movement, which also names any vacant site, and a distance from the defect is from the nearest of that site and its H. r²SCAN and LAK are meta-GGAs, and HSE06 is a screened hybrid. A quadrupole coupling, as NMR sees it, is C_Q = eQV_zz/h, where V_zz is the largest principal value in size of the electric field gradient at the nucleus, with the atoms at rest and no spin. η is that tensor's asymmetry, from 0 to 1, and near 1 the sign of C_Q means little. Q is 2.85783 for ²H, −25.58 for ¹⁷O, 772 for ¹¹⁵In, 107 for ⁷¹Ga and 122 for ⁶⁷Zn, in mb (Pyykkö, Mol. Phys. 116, 1328, 2018), the last good to 8%. The cores are frozen, so their polarisation is left out. The atoms described are any H, any hydroxyl's O, the nearest metal to any H on metal and, where electrons are trapped, the nearby metal or pair of metals whose spheres gain most s electrons in r²SCAN. Beside an H, those must also match the metals that hold the electrons in our DFT code. If that leaves no O or no metal, the most changed one is added, which is that within 4 Å whose 1s level the defect moves most, up or down. In, Ga and Zn count as bonded to O within 2.65, 2.35 and 2.5 Å, and to H within 2.45, 2.2 and 2.25, and H to O within 1.3.", "film's_making": "The film is modelled by 8 cubic, periodic and stoichiometric cells of 168 atoms, with no surface and no hydrogen of their own. A learned potential cooled each from a melt, at 10 K/ps from 1,900 to 700 K, in a swollen box that it then released, which left it less dense, with wider voids. r²SCAN relaxed the cells to zero pressure, though a cube keeps a shear stress of about 1 GPa, and aged them: it put a vacancy (neutral, and +2) or a proton at each O, or a hydride beside each metal atom, relaxed, undid that and relaxed again, and kept any form that was over 0.04 eV lower with no O–O or metal–metal bond. A wider search can still find lower ones. A sputtered or ALD film isn't made so, and its structure may differ.", "known_errors": "Against PySCF's r²SCAN with all electrons in 11 small molecules, the gradients at In, Ga and Zn were on average 10 to 12% too small with the usual potentials, and 2 to 4% with semicore ones, which free the next s and p shells. With either they were about 4% too small at O, and 3% too large at H. In four cells of amorphous InGaZnO₄, semicore potentials raised In's by 10%, Ga's by 9% and Zn's by 4%. No value here is corrected for that. In five defects' cells with the usual potentials, a cutoff of 600 eV or four k-points moved an element's in r²SCAN by under 1% on average. No larger cell was tried, and no second code has repeated a film.", "lab_check": "Against seven measured couplings of Zn, Ga and O in crystalline oxides and hydroxides, r²SCAN's median miss was 20%, which misses our bar of 15%, LAK's 20% and HSE06's 18%. r²SCAN's were 20 to 26% too small at three Ga, 43% at the one Zn, and up to 17% too large at three O. With semicore potentials, which we tried afterwards, its median miss was 18%. We found none at In or H, or in a film.", "series": "Quadrupole couplings: pairs of H in oxygen vacancies in amorphous InGaZnO₄ of low density (4.75 g/cm³)", "cell": {"name": "cell 4, site 97", "atoms_with_no_defect": "In24 Ga24 Zn24 O96", "side_Å": 13.71, "film's_density_g/cm³": 4.75}, "charge": "+2", "hydrogen_is": "one H on metal and a hydroxyl", "metals_about_the_vacant_site_in_the_perfect_film": "In2Zn", "atoms_within_4_Å_of_the_defect_or_described_below,_by_their_numbers_in_this_cell,_xyz_in_Å": "the vacant site: -0.33 -0.50 1.26; H 167: 0.00 0.00 0.00; H 168: -2.42 -0.52 1.32; O 76: -2.70 -1.25 1.89; In 18: 1.56 0.02 0.69; Ga 42: -3.61 -0.72 3.46; Zn 71: 0.72 -0.37 3.58; O 94: -2.58 -0.08 -1.29; Zn 55: -1.42 -2.41 2.93; O 89: 1.51 0.97 2.59; O 131: 0.47 -2.25 3.24; O 136: -5.05 0.39 1.02; Zn 60: -4.12 0.92 -0.66; O 127: 2.22 -2.03 0.85; O 140: -3.73 1.12 3.50; O 143: -3.30 2.34 0.49; Ga 29: -4.36 1.89 1.93; O 129: 0.00 -0.62 -3.16; Zn 63: -1.56 0.42 -2.83; In 13: -2.95 -2.01 -1.65; O 145: -2.28 -1.53 4.54; O 115: 3.29 0.91 0.12; O 74: -1.08 -2.95 -1.40; Ga 31: 0.15 -2.42 -2.72; Zn 50: 1.82 -3.35 2.22; O 151: -1.75 -4.11 2.08; O 91: -3.99 -3.42 -0.68; O 99: -4.51 -3.66 2.51; Ga 27: -5.03 -3.45 0.80", "about_this_form": ["The film doesn't go back once this defect is undone, so its changes include a lasting rearrangement."], "nuclei": [{"nucleus": "²H of atom 167", "is": "an H on metal", "neighbours_(and_how_many_O_each_metal_has)": "In at 1.71 Å (3 O); nearest O at 2.88 and 3.12 Å", "C_Q_MHz": {"r²SCAN": 0.062, "LAK": 0.065, "HSE06": 0.062}, "η": {"r²SCAN": 0.02, "LAK": 0.01, "HSE06": 0.02}}, {"nucleus": "²H of atom 168", "is": "a hydroxyl's H", "neighbours_(and_how_many_O_each_metal_has)": "nearest O at 0.966 and 2.65 Å; its O has Ga at 1.89 Å (4 O), Zn at 2.02 Å (4 O)", "C_Q_MHz": {"r²SCAN": 0.299, "LAK": 0.3, "HSE06": 0.3}, "η": {"r²SCAN": 0.05, "LAK": 0.05, "HSE06": 0.05}}, {"nucleus": "¹⁷O of atom 76", "is": "a hydroxyl's O", "neighbours_(and_how_many_O_each_metal_has)": "Ga at 1.89 Å (4 O), Zn at 2.02 Å (4 O); H at 0.966 Å", "from_the_defect_Å": 0.97, "in_the_perfect_film": "Ga at 1.88 Å (4 O), Ga at 1.94 Å (4 O), In at 2.21 Å (5 O), Zn at 2.23 Å (4 O)", "moved_from_there_Å": 0.46, "in_the_perfect_film_in_r²SCAN": {"C_Q_MHz": 3.94, "η": 0.56}, "C_Q_MHz": {"r²SCAN": -7.06, "LAK": -7.14, "HSE06": -7.13}, "η": {"r²SCAN": 0.67, "LAK": 0.61, "HSE06": 0.68}}, {"nucleus": "¹¹⁵In of atom 18", "is": "the nearest metal to an H on metal", "neighbours": "O at 2.03, 2.12 and 2.16 Å; H at 1.71 Å; nearest metal Zn at 3.03 Å", "from_the_defect_Å": 1.71, "in_the_perfect_film": "O at 2.02, 2.07, 2.08 and 2.10 Å; nearest metal Zn at 2.78 Å", "moved_from_there_Å": 0.25, "in_the_perfect_film_in_r²SCAN": {"C_Q_MHz": 340, "η": 0.72}, "C_Q_MHz": {"r²SCAN": -475, "LAK": -459, "HSE06": -495}, "η": {"r²SCAN": 0.07, "LAK": 0.08, "HSE06": 0.08}}], "other_atoms_within_4_Å": {"columns": "the atom (and its neighbours), its distance from the defect in Å, C_Q in MHz in the perfect film in r²SCAN, the same here in r²SCAN, LAK and HSE06, and η here in r²SCAN", "rows": ["Ga 42 (4 O) 2.46 15.5 21.6 21.6 22.3 0.39", "Zn 71 (3 O, was 4 O) 2.55 35.3 56.8 57.6 57.8 0.39", "O 94 (InZn2) 2.65 5.52 5.17 4.83 5.35 0.36", "Zn 55 (4 O) 2.68 38.1 27.7 28.2 28.0 0.13", "O 89 (InGaZn) 2.70 -4.73 4.76 4.40 4.90 0.70", "O 131 (Zn4) 2.76 -2.43 2.32 2.26 2.35 0.76", "O 136 (Ga2Zn) 2.80 4.26 4.04 3.74 4.19 0.76", "Zn 60 (4 O) 2.98 23.1 20.0 20.4 20.4 0.42", "O 127 (InGaZn) 3.00 5.56 5.41 4.89 5.64 0.21", "O 140 (InGa2) 3.03 4.84 4.58 4.22 4.73 0.28", "O 143 (Ga2Zn) 3.11 -4.66 -4.45 -4.19 -4.62 0.87", "Ga 29 (4 O) 3.15 16.1 18.3 18.3 19.1 0.63", "O 129 (InGaZn) 3.22 5.52 5.86 5.36 6.07 0.31", "Zn 63 (3 O, was 4 O) 3.26 -16.5 50.9 51.7 51.3 0.12", "In 13 (4 O, was 5 O) 3.37 -244 -297 -294 -318 0.49", "O 145 (Ga2Zn) 3.38 4.22 4.21 3.94 4.35 0.88", "O 115 (In3) 3.42 5.99 5.51 4.92 5.86 0.29", "O 74 (In2Ga) 3.44 6.06 5.96 5.43 6.28 0.60", "Ga 31 (4 O) 3.64 -15.6 -11.7 -11.6 -12.3 0.63", "Zn 50 (4 O) 3.70 11.7 -17.0 -17.1 -17.8 0.78", "O 151 (InGaZn2) 3.73 3.30 3.74 3.57 3.83 0.69", "O 91 (InGaZn, was In2GaZn) 3.86 4.36 4.84 4.47 5.10 0.66", "O 99 (InGa2) 3.95 5.47 5.24 4.94 5.40 0.33", "Ga 27 (4 O) 3.96 -20.9 21.8 21.8 22.7 0.94"]}, "run_times": ["r²SCAN ground state, with core levels and field gradients, in VASP, 2 runs (168 to 169 atoms): 566 to 771 s each on 16 vCPUs (AMD EPYC, Intel Xeon).", "LAK ground state, with core levels and field gradients, in VASP (169 atoms): 829 s on 16 vCPUs (Intel Xeon).", "HSE06 ground state, with core levels and field gradients, in VASP (169 atoms): 3,271 s on 16 vCPUs (AMD EPYC)."]}